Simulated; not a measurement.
{"title": "Si₂Cl₆(g) → SiCl₃* + SiCl₃*, at an adatom and the nearest rest atom (bare Ge and bare Ge) on Ge(111)-2×2 with adatoms", "sort": "dissociative adsorption", "process": "epitaxy on Ge from the vapour, or its doping, pretreatment or contamination", "equation": "Si₂Cl₆(g) → SiCl₃* + SiCl₃*", "surface": "Ge(111)-2×2 with adatoms: one adatom over a second-layer atom (the T4 site) and one rest atom in each 2×2 unit, as a model of the clean face's larger reconstruction. It is clean. The site is an adatom and the nearest rest atom (Ge and Ge), which are bare. In the equation, * marks a group on the surface.", "molecules": ["hexachlorodisilane"], "series": [{"series": "dissociative adsorption, as the reaction changes (crystal: Ge; face: (111)-2×2 with adatoms; cover of the other sites: none; at an adatom and the nearest rest atom (bare Ge and bare Ge))", "what_changes": "the reaction", "here": "Si₂Cl₆(g) → SiCl₃* + SiCl₃*"}, {"series": "dissociative adsorption, as the crystal changes (reaction: Si₂Cl₆(g) → SiCl₃* + SiCl₃*; face: (111)-2×2 with adatoms; cover of the other sites: none; site: an adatom and the nearest rest atom)", "what_changes": "the crystal", "here": "Ge, at an adatom and the nearest rest atom (bare Ge and bare Ge)"}], "method": {"slab": "The slab has 8 atomic layers, and was built at the bulk's r²SCAN+rVV10 lattice constants. Its lowest two layers are held, as is the underside's ending of H. The top's reconstruction and cover were chosen, and weren't tested against others. For this record DFT relaxed all but the 36 held atoms of the slab's 111 (Ge₉₉H₁₂), in a periodic cell of 13.86 by 13.86 Å at 60° (1.66 nm²) that is 32.5 Å high.", "dft": "Plane-wave PAW DFT in our DFT code, with a cutoff of 510 eV (around which the plane waves fade out), a 2×2 mesh of k-points shifted from Γ by 0.5 and 0.5 of a step, Gaussian smearing of 0.02 eV and a dipole correction. Each gas is one molecule in a box, at the same cutoff. Structures were converged on r²SCAN+rVV10's own forces, to 0.03 eV/Å unless a doubt says otherwise, by our optimiser, in which a learned potential only chooses the next point. Each energy is then a single point with a search for lower electronic states, magnetic ones included. The values in HSE06-D3(BJ), rev-vdW-DF2 and RPBE are such single points on r²SCAN+rVV10's structures, and not those methods' own minima or saddles. RPBE has no dispersion term, so can put a state that dispersion binds, as it does a large adsorbed molecule, far too high.", "search": "Paths were searched with the potential PET-MAD (PET-MAD-S 1.6, learned from r²SCAN without spin), with D3(BJ) added. From 4 choices of reacting atoms it relaxed 283 poses with the bonds half made, tried to climb from 7 of them to saddles, and drove the bonds from 78 other starts, and found 1 path. The choices were of these sorts: SiCl₃ goes to the Ge adatom and SiCl₃ to the Ge rest atom; SiCl₃ goes to the Ge rest atom and SiCl₃ to the Ge adatom. One of the lowest paths was then tried in DFT. A path, or another reaction altogether, may exist.", "zero_point_terms": "They are harmonic, from the vibrations of 17 atoms at and around the reacting bonds, with all the others held. Each is for r²SCAN+rVV10's own states, and needn't suit a method whose value is between others.", "warnings": "The optimiser's points go through the program's interface for dynamics, which can warn of a trajectory's energy whenever the search jumps to an unrelated structure. A real change of electronic state at a given structure shows against its single point, and is then listed as a doubt."}, "known_errors": ["This sort of step missed our check against measurements. Against 3 measured activation energies of hydrides' and HCl's sticking on Si(001) and Ge(001), with zero-point terms added and the lowest of our mechanisms for each, r²SCAN+rVV10 was off by 0.33 eV on average (98% of their mean size), and too low in each. On the same structures the error was 0.26 eV (77%) in HSE06-D3(BJ), 0.21 eV (62%) in rev-vdW-DF2, 0.19 eV (57%) in RPBE. An apparent activation energy of sticking is only a rough measure of the saddle's energy from the gas.", "In 94 random steps of this kind, a second search with two to four times the tries found a path more than 0.1 eV lower, or one with no barrier, in 6, where barriers averaged 1.0 eV. Six slower ones hadn't ended, and neither search can find a mechanism that wasn't among its routes.", "On our structures, mostly of non-metals, VASP's single points repeated 133 of r²SCAN+rVV10's barriers to 0.008 eV on average (1% of their mean size), and 159 reaction energies to 0.012 eV (1%). A finer k-mesh moved such values by under 0.01 eV on average (under 1%), and by 0.17 eV at most.", "Energies are electronic ones, extrapolated to no smearing, with no zero-point, thermal or entropy terms and no spin–orbit coupling. They hold for this slab and coverage, and the slab's size wasn't varied for this case."], "reacting_bonds": {"where_the_product's_search_began": "SiCl₃ goes to the Ge rest atom and SiCl₃ to the Ge adatom", "bonds_to_form": ["Si112–Ge3", "Si113–Ge110"], "bonds_to_break": ["Si112–Si113"]}, "outcome": "No path for this step was found, so the barrier is unknown. One search ended thus: “It reacted in another way first.” The product is the lowest that a separate search with the potential found, relaxed by DFT.", "values": [{"quantity": "barrier", "definition": "No path was found.", "eV": null}, {"quantity": "adsorption energy", "definition": "The energy of the adsorbed complex less that of the reactants apart. It's negative where the gas binds, before it reacts. Only places near the reacting sites were searched.", "eV": {"r²SCAN+rVV10": -0.52, "HSE06-D3(BJ)": -0.73, "rev-vdW-DF2": -0.48, "RPBE": 0.28}, "agreement": "The slab's 3 methods with dispersion agree on the sign, and span 0.25 eV, or 48% of r²SCAN+rVV10's value. RPBE, without dispersion, has the opposite sign to r²SCAN+rVV10.", "zero_point_term_to_add_eV": {"r²SCAN+rVV10": 0.01}}, {"quantity": "reaction energy", "definition": "The energy of the surface after the step less that of the reactants apart. It's negative where the step releases energy.", "eV": {"r²SCAN+rVV10": -1.71, "HSE06-D3(BJ)": -2.13, "rev-vdW-DF2": -1.39, "RPBE": -0.46}, "agreement": "The slab's 3 methods with dispersion agree on the sign, and span 0.74 eV, or 43% of r²SCAN+rVV10's value. RPBE, without dispersion, has the same sign as r²SCAN+rVV10.", "zero_point_term_to_add_eV": {"r²SCAN+rVV10": 0.03}}], "states": {"about": "All of these are r²SCAN+rVV10's, unless a key names another method. An atom's number is its place in the cell, and a bonded neighbour is any atom within about 1.3 times the sum of the covalent radii, which at a saddle can be a mere contact. Energies count from the surface before the step, with any arriving gas far away. Bader's charges are left out where their basins were doubtful, and on a slab with covalent bonds between like atoms, where their signs can mislead. Löwdin's are on another scale, and are too positive by the electrons that their orbitals miss, as their mean shows. A slab's gap and edges are those of the whole thin slab at its k-points, surface states and underside included, so they aren't the material's own. Those points omit Γ, so they can overstate even the slab's gap, and serve only to compare states. Where a molecule has no bound empty level, its LUMO is a state of its box. The dipole is the whole cell's, and is positive where its positive end is on top.", "in_order": [{"state": "the surface before the step", "is": "a minimum", "bonded_neighbours_Å": {"Ge3": "Ge14 2.48, Ge17 2.48, Ge15 2.48", "Ge110": "Ge16 2.59, Ge2 2.62, Ge4 2.63, Ge6 2.63"}, "loewdin_charges_e": {"Ge3": -0.09, "Ge110": 0.11, "mean of all atoms": 0.03}, "gap_eV": {"r²SCAN+rVV10": 0.6, "HSE06-D3(BJ)": 0.87}, "band_edges_from_the_vacuum_eV": {"r²SCAN+rVV10": {"highest_filled": -4.81, "lowest_empty": -4.21}, "HSE06-D3(BJ)": {"highest_filled": -4.88, "lowest_empty": -4.0}}, "dipole_e_Å": -0.27}, {"state": "the arriving gas", "is": "a molecule of Si₂Cl₆", "lengths_Å": {"Si112–Si113": 2.33}, "bonded_neighbours_Å": {"Si112": "Cl117 2.03, Cl119 2.03, Cl118 2.03, Si113 2.33", "Si113": "Cl114 2.03, Cl115 2.03, Cl116 2.03, Si112 2.33"}, "loewdin_charges_e": {"Si112": 0.91, "Si113": 0.91, "mean of all atoms": 0.08}, "homo_lumo_gap_eV": {"r²SCAN+rVV10": 6.07, "HSE06-D3(BJ)": 6.81}}, {"state": "the adsorbed complex", "is": "a minimum off the path, the lowest that was found with the gas whole, which may lie at another site", "energy_eV": -0.52, "lengths_Å": {"Si112–Si113": 2.32, "Cl119–Ge11": 3.56, "Cl115–Ge3": 3.69}, "bonded_neighbours_Å": {"Ge3": "Ge17 2.48, Ge15 2.48, Ge14 2.48", "Ge11": "Ge21 2.47, Ge13 2.48, Ge24 2.48", "Si112": "Cl117 2.03, Cl118 2.03, Cl119 2.04, Si113 2.32", "Si113": "Cl114 2.03, Cl116 2.04, Cl115 2.04, Si112 2.32", "Cl115": "Si113 2.04", "Cl119": "Si112 2.04"}, "loewdin_charges_e": {"Ge3": -0.1, "Ge11": -0.11, "Si112": 0.9, "Si113": 0.89, "Cl115": -0.18, "Cl119": -0.18, "mean of all atoms": 0.03}, "gap_eV": {"r²SCAN+rVV10": 0.59, "HSE06-D3(BJ)": 0.86}, "dipole_e_Å": -0.25}, {"state": "the surface after the step", "is": "a minimum", "energy_eV": -1.71, "lengths_Å": {"Si112–Ge3": 2.38, "Si113–Ge110": 2.39, "Si112–Si113": 5.42}, "bonded_neighbours_Å": {"Ge3": "Si112 2.38, Ge15 2.43, Ge14 2.43, Ge17 2.44", "Ge110": "Si113 2.39, Ge4 2.59, Ge2 2.59, Ge6 2.59, Ge16 2.89", "Si112": "Cl118 2.05, Cl119 2.05, Cl117 2.05, Ge3 2.38", "Si113": "Cl114 2.04, Cl115 2.05, Cl116 2.05, Ge110 2.39"}, "loewdin_charges_e": {"Ge3": -0.06, "Ge110": 0.0, "Si112": 0.93, "Si113": 0.93, "mean of all atoms": 0.03}, "gap_eV": {"r²SCAN+rVV10": 0.53, "HSE06-D3(BJ)": 0.8}, "band_edges_from_the_vacuum_eV": {"r²SCAN+rVV10": {"highest_filled": -5.16, "lowest_empty": -4.63}, "HSE06-D3(BJ)": {"highest_filled": -5.29, "lowest_empty": -4.49}}, "dipole_e_Å": -0.55}]}, "structures": {"about": "Positions in Å of the reacting groups and the atoms that hold them, with the vacuum along +z. The slab is periodic in its plane, so two bonded atoms may be printed a cell apart. The minima and saddles are r²SCAN+rVV10's.", "the surface before the step": "Ge2 9.29 0.10 18.02; Ge3 5.77 2.01 18.76; Ge4 12.60 2.01 18.03; Ge6 9.29 3.92 18.03; Ge14 6.84 0.15 17.50; Ge15 3.63 2.01 17.50; Ge16 10.39 2.02 16.87; Ge17 6.84 3.86 17.50; Ge110 10.39 2.00 19.46", "the surface after the step": "Ge2 9.40 0.19 18.10; Ge3 5.77 2.00 18.17; Ge4 12.48 2.00 18.11; Ge6 9.40 3.82 18.10; Ge14 6.97 0.00 17.47; Ge15 3.45 2.01 17.44; Ge16 10.40 2.01 16.77; Ge17 6.97 4.00 17.47; Ge110 10.40 2.00 19.66; Si112 5.74 2.00 20.55; Si113 10.97 2.02 21.98; Cl114 9.44 2.15 23.32; Cl115 12.03 0.31 22.37; Cl116 12.21 3.63 22.27; Cl117 3.83 1.93 21.29; Cl118 6.62 3.69 21.30; Cl119 6.76 0.38 21.30"}, "run_times": ["relaxations with the learned potential PET-MAD and D3(BJ) (111 atoms): 57 s on 8 vCPUs (AMD EPYC).", "search for the step's paths with the learned potential PET-MAD and D3(BJ), 2 runs (119 atoms): 5,623 to 14,858 s each on 16 vCPUs (AMD EPYC).", "search for the lowest product with the learned potential PET-MAD and D3(BJ) (119 atoms): 406 s on 16 vCPUs (AMD EPYC).", "r²SCAN+rVV10 relaxation in our DFT code, with the learned potential PET-MAD choosing the steps, 7 runs (111 to 119 atoms): 97 to 475 s each on 16 vCPUs (AMD EPYC, Intel Xeon).", "r²SCAN+rVV10 single point in our DFT code, with a search for lower electronic states, 7 runs (111 to 119 atoms): 331 to 1,190 s each on 16 vCPUs (AMD EPYC, Intel Xeon, Intel Xeon 6975P-C).", "r²SCAN+rVV10 relaxation of a molecule in our DFT code, with the learned potential PET-MAD choosing the steps (8 atoms): 15 s on 8 vCPUs (AMD EPYC).", "r²SCAN+rVV10 single point of a molecule in our DFT code, with a search for lower electronic states (8 atoms): 18 s on 8 vCPUs (AMD EPYC).", "rev-vdW-DF2 single point of a molecule in our DFT code, with a search for lower electronic states (8 atoms): 18 s on 8 vCPUs (AMD EPYC).", "RPBE single point of a molecule in our DFT code, with a search for lower electronic states (8 atoms): 8 s on 8 vCPUs (AMD EPYC).", "HSE06-D3(BJ) single point of a molecule in our DFT code, with a search for lower electronic states (8 atoms): 22 s on 8 vCPUs (AMD EPYC).", "rev-vdW-DF2 single point in our DFT code, with a search for lower electronic states, 5 runs (111 to 119 atoms): 379 to 1,041 s each on 16 vCPUs (AMD EPYC, Intel Xeon, Intel Xeon 6975P-C).", "RPBE single point in our DFT code, with a search for lower electronic states, 5 runs (111 to 119 atoms): 260 to 1,176 s each on 16 vCPUs (AMD EPYC, Intel Xeon, Intel Xeon 6975P-C).", "HSE06-D3(BJ) single point in our DFT code, with a search for lower electronic states, 2 runs (111 atoms): 895 to 1,882 s each on 32 vCPUs (Intel Xeon).", "HSE06-D3(BJ) single point in our DFT code, with a search for lower electronic states, 3 runs (119 atoms): 41 to 45 s each on one H100.", "r²SCAN+rVV10 force constants by finite differences in our DFT code, 5 runs (111 to 119 atoms): 1,346 to 5,532 s each on 16 vCPUs (AMD EPYC, AMD EPYC 9755, Intel Xeon 6975P-C).", "r²SCAN+rVV10 force constants by finite differences in our DFT code (8 atoms): 120 s on 8 vCPUs (AMD EPYC).", "r²SCAN+rVV10 search for saddles and their ends in our DFT code, with the learned potential PET-MAD choosing the steps (119 atoms): 4,112 s on 16 vCPUs (AMD EPYC)."]}